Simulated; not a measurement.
{"formula": "K4Ru2OCl10", "space_group": "I4/mmm", "property": "Raman spectrum", "method": {"name": "harmonic modes at Γ, from force constants by displacements in r²SCAN+rVV10, and Born charges and Raman tensors by perturbation theory in r²SCAN, with Placzek's formula for a powder's areas at 532 nm and 300 K, off resonance", "program": "The DFT code, with our own scripts for the modes, their symmetries and their areas", "known_error": "In our tests on 40 insulators, half of 110 measured Raman lines were met within 1.4%, and nine in ten within 7%; the line of largest area was the one that is measured strongest in 8 of 10 crystals (whose spectra we took from memory), and no efficiency was set against a measured one."}, "notes": ["Strongest means of largest area. Widths aren't calculated, and a narrow line may stand taller.", "Only a few kinds of bond are examined in naming a mode's motion, so it may also stretch others."], "caution": "Some of these results are doubtful; see the notes after them.", "values": {"lines_allowed_by_symmetry": 14, "strongest_line_cm-1": 294, "strongest_line_percent_of_area": 29, "strongest_line_efficiency_1e-9_per_cm_per_sr": 3600, "total_efficiency_1e-9_per_cm_per_sr": 12000, "lines": [{"frequency_cm-1": 52, "symmetry": "Eg", "area_percent_of_strongest": 39, "kinetic_energy_and_motion": "Cl 84%"}, {"frequency_cm-1": 71, "symmetry": "Eg", "area_percent_of_strongest": 48, "kinetic_energy_and_motion": "K 68%, Ru 16%, Cl 16%"}, {"frequency_cm-1": 90, "symmetry": "B1g", "area_percent_of_strongest": "<1", "kinetic_energy_and_motion": "K 99%"}, {"frequency_cm-1": 92, "symmetry": "Eg", "area_percent_of_strongest": 37, "kinetic_energy_and_motion": "Cl 56%, K 25%, Ru 19%"}, {"frequency_cm-1": 152, "symmetry": "A1g", "area_percent_of_strongest": 25, "kinetic_energy_and_motion": "Cl 94%"}, {"frequency_cm-1": 156, "symmetry": "B2g", "area_percent_of_strongest": "<1", "kinetic_energy_and_motion": "Cl 100%"}, {"frequency_cm-1": 171, "symmetry": "Eg", "area_percent_of_strongest": 18, "kinetic_energy_and_motion": "Cl 96%"}, {"frequency_cm-1": 179, "symmetry": "B1g", "area_percent_of_strongest": 6, "kinetic_energy_and_motion": "Cl 99%"}, {"frequency_cm-1": 191, "symmetry": "Eg", "area_percent_of_strongest": 3, "kinetic_energy_and_motion": "Cl 90%"}, {"frequency_cm-1": 269, "symmetry": "A1g", "area_percent_of_strongest": 32, "kinetic_energy_and_motion": "Cl 90%"}, {"frequency_cm-1": 279, "symmetry": "B2g", "area_percent_of_strongest": 1, "kinetic_energy_and_motion": "Cl 100%; stretches Ru–Cl"}, {"frequency_cm-1": 294, "symmetry": "A1g", "area_percent_of_strongest": 100, "kinetic_energy_and_motion": "Cl 72%, Ru 28%"}, {"frequency_cm-1": 305, "symmetry": "Eg", "area_percent_of_strongest": 6, "kinetic_energy_and_motion": "Cl 58%, Ru 42%; stretches Ru–Cl"}, {"frequency_cm-1": 366, "symmetry": "A1g", "area_percent_of_strongest": 26, "kinetic_energy_and_motion": "Ru 56%, Cl 44%; stretches Ru–O symmetrically"}], "optical_modes_by_where_symmetry_allows_them": {"Raman": "4A1g + 2B1g + 2B2g + 6Eg", "infrared": "6A2u + 8Eu", "neither Raman nor infrared": "A1u + A2g + 2B1u + 2B2u"}, "mean_electronic_permittivity": 3.92}, "structure": {"cell": {"a": 7.055, "c": 16.827}, "sites": [["K", "4c", 0, 0.5, 0], ["K", "4d", 0, 0.5, 0.25], ["Ru", "4e", 0, 0, 0.1059], ["O", "2a", 0, 0, 0], ["Cl", "4e", 0, 0, 0.2436], ["Cl", "16m", 0.2381, 0.2381, 0.114]], "relaxed_in": "r²SCAN+rVV10", "starting_structure": "a calculated one from the Materials Project"}, "ground_state": {"method": "r²SCAN+rVV10", "program": "dft", "energy_above_hull_meV_per_atom": 0, "magnetic_order": "none"}, "notes_on_the_results": {"notes": ["In the vibration at 294 cm⁻¹, with the largest move of an atom taken as 0.1 Å, the first-order changes of length include +0.08 Å for Ru–O (1.78 Å long) and −0.03 to +0.09 Å for Ru–Cl (2.32 to 2.38 Å long, and changing most at 2.38).", "For the three strongest lines, the sites with at least 15% of the kinetic energy are: Cl2 (68%) and Ru (28%) in the A1g line at 294 cm⁻¹; K2 (68%), Ru (16%) and Cl2 (15%) in the Eg line at 71 cm⁻¹; Cl2 (44%) and Cl1 (40%) in the Eg line at 52 cm⁻¹. An element's sites are numbered in the structure's order.", "With a least direct gap of only 0.75 eV in r²SCAN+rVV10, the Raman strengths are rough, and in our test a gap of 1.2 eV gave ZnO the wrong strongest line. They grow fast as a gap narrows, so any error in the gap shows in them, and a laser of 2.33 eV that is near the real gap, or above it, gives other strengths, by resonance.", "A separate calculation of its harmonic spectrum, by frozen waves, found no imaginary mode at its own wavevectors.", "The remaining notes are on the crystal's structure and ground state.", "At its size, the gap in r²SCAN+rVV10 is typically 20 to 40% too narrow, by our tests, and can be under half the real one."]}, "run_times": {"this_property": ["r²SCAN+rVV10 finite-difference Γ-point phonons with their ground state (17 atoms, 147 k-points): 2.4 min on 16 vCPUs (AMD EPYC).", "r²SCAN DFPT permittivity and Born charges with their ground state (17 atoms, 147 k-points, further k-points of its own for the field's response): 31 s on 16 vCPUs (AMD EPYC).", "r²SCAN DFPT Raman tensors and χ⁽²⁾ with their ground state (17 atoms, 4×4×4 k-mesh, 6×6×6 k-mesh for the density and further k-points of its own for the field's response): 1.9 min on 16 vCPUs (AMD EPYC).", "Together these used 78 vCPU-minutes."]}}